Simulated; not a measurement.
{"molecule": "AlCl3(C2H4)", "what": "The cross section and rate for the ionisation of trichloro(ethylene)aluminium by electrons, with its polarisability, in the gas", "formula": "C2H4AlCl3", "ligands": {"C2H4": "ethylene"}, "about": "Each species is calculated as one molecule in vacuum, in its lowest form found. Molecules are chosen to fill series, and some have never been made.", "series": ["The ions of MCl3(C2H4), in the gas", "The ions of Al(C2H4)X3, in the gas", "The ions of AlCl3L (L neutral), in the gas"], "method": {"structure": "The lowest form found of the neutral, a singlet, from starts that the learned potential OrbMol-v2 proposed. It was relaxed in ωB97X-D3(BJ), in PySCF.", "cross_section": "The binary-encounter-Bethe (BEB) model of Kim and Rudd (Phys. Rev. A 50, 3954), a formula with no fitted constant, on the binding and kinetic energies of Hartree–Fock orbitals from PySCF 2.15.1. Those are in def2-TZVP. The level with the largest share (95%) of the orbital that ωB97X-D3(BJ)'s ion lacks is moved to ωB97M-V's vertical ionisation energy, as is any that lies above that, and the others keep Hartree–Fock's energies, which are often too deep. The rates depend strongly on those levels, so they're rougher than the peak. It's the total over all the ions that a collision gives, but leaves out excitation followed by autoionisation. Orbitals of like energies are listed together. Atoms beyond Ne have that basis uncontracted, and SBKJC core potentials, after Huo and Kim (Chem. Phys. Lett. 319, 576). Ionisation from those cores is left out.", "on_G₀W₀'s_levels": "The same sum, on ωB97X-D3(BJ)'s orbitals in that basis, with their binding energies from PySCF's G₀W₀ (density-fitted, by analytic continuation), and with no level moved. Each estimates a band of the photoelectron spectrum, without spin–orbit coupling, though beyond about 20 eV a real band often breaks up into satellites. Levels that DFT puts deeper than 40 eV only keep DFT's energies, and are marked so. A level's make-up is Löwdin's, in the free atoms' orbitals.", "dipole_and_polarisability": "ωB97M-V without its VV10 term, in PySCF, with all electrons in x2c-TZVPPall and diffuse functions. The polarisability is the electronic part alone, from the dipole in small static fields."}, "checks_against_measurements": ["On 13 measured peak cross sections of main-group molecules (etchants, CO2 and halides of Si, Ga, Ge and Sn), BEB on Hartree–Fock's levels is off by a mean of 1.54 Å² (20.6%), and it misses the limits that were set beforehand (20% in values, 50% in their differences, and 85% of those with the right sign). Its mean signed error is -9.8%, and its largest is 3.71 Å². Its differences between related molecules are 38% off, and 10 of the 11 that are clearly not zero have the right sign. On those 13, BEB on G₀W₀'s levels is off by 22.7%, and misses the limits too. On 7 more (alcohols, oxides of nitrogen and C2H2), which are too few to judge, the two are off by 12.5% and 20.6%, or 16.1% and 19.5% with a rough value for SiMe4.", "The rates, and the cross sections away from the peak, aren't checked.", "On 240 measured photoelectron bands up to 20 eV, of 50 small closed-shell molecules with no metal (matched in order), G₀W₀ is off by a mean of 0.24 eV (1.6%) and at most 1.0 eV, which passes the limit of 3% that was set beforehand. On 58 measured first bands of closed shells, many with heavy atoms, G₀W₀ is off by a mean of 0.15 eV (1.3%) and at most 0.5 eV, which passes the limit of 3% that was set beforehand. Radicals' aren't checked.", "On 16 measured polarisabilities (of hydrides, halides, three metallocenes and OsO4), ωB97M-V is off by a mean of 0.31 Å³ (3.6%), which passes the limit of 6% that was set beforehand, as do its trends. It had no case like this one, so this counts as unchecked."], "vertical_ionisation_energy_eV": {"ωB97M-V": 11.22, "PBE0-D3(BJ)": 10.73, "r²SCAN-D4": 10.46, "B2GP-PLYP-D3(BJ)": 11.1, "CCSD(T)": 11.4}, "Hartree–Fock_orbitals_[binding_eV,kinetic_eV,electrons]": [[11.9, 26.8, 2], [12.1, 24.1, 2, "moved to the ionisation energy"], [12.5, 23.2, 4], [12.8, 22.7, 4], [13.9, 20.9, 2], [14.2, 21.8, 4], [15.6, 28.8, 2], [16.3, 18.3, 2], [17.8, 34.7, 2], [19.4, 25.5, 2], [23.4, 34.1, 2], [29.1, 14.6, 4], [29.5, 17.4, 2], [30.4, 36.0, 2], [307.5, 435.9, 4]], "BEB_cross_section_Å²": {"12 eV": 0.102, "15 eV": 1.78, "20 eV": 5.72, "30 eV": 11.2, "50 eV": 15.6, "70 eV": 16.4, "100 eV": 15.7, "200 eV": 12.2, "500 eV": 7.0, "1000 eV": 4.2}, "its_peak": {"eV": 71, "Å²": 16.4}, "BEB_rate_coefficient_for_Maxwellian_electrons_m³_per_s": {"kT = 2 eV": {"value": 2.3e-16, "with_the_methods'_highest_and_lowest_ionisation_energies": [2.3e-16, 2.7e-16]}, "kT = 3 eV": {"value": 2.5e-15, "with_the_methods'_highest_and_lowest_ionisation_energies": [2.4e-15, 2.7e-15]}, "kT = 5 eV": {"value": 1.9e-14, "with_the_methods'_highest_and_lowest_ionisation_energies": [1.9e-14, 2e-14]}, "kT = 10 eV": {"value": 1.1e-13, "with_the_methods'_highest_and_lowest_ionisation_energies": [1.1e-13, 1.1e-13]}}, "on_G₀W₀'s_levels": {"G₀W₀_levels_[binding_eV,kinetic_eV,electrons,make-up]": [[11.5, 24.4, 2, "100% Cl 3p"], [11.6, 26.9, 2, "63% Cl 3p, 34% C 2p"], [11.9, 23.4, 4, "98% Cl 3p"], [12.2, 22.9, 4, "97% Cl 3p"], [13.4, 22.0, 6, "73% Cl 3p"], [14.7, 29.0, 2, "50% C 2p, 46% H 1s"], [15.5, 18.3, 2, "59% Cl 3p"], [16.5, 35.2, 2, "69% C 2p, 25% H 1s"], [18.0, 25.7, 2, "67% C 2p, 27% H 1s"], [21.2, 35.0, 2, "35% H 1s, 35% C 2s"], [24.7, 14.8, 4, "85% Cl 3s"], [25.2, 19.4, 2, "69% Cl 3s"], [26.4, 34.6, 2, "52% C 2s"], [281.4, 435.4, 4, "99% C 1s", "DFT's"]], "BEB_cross_section_Å²": {"12 eV": 0.116, "15 eV": 2.33, "20 eV": 6.73, "30 eV": 12.7, "50 eV": 17.3, "70 eV": 18.0, "100 eV": 17.2, "200 eV": 13.2, "500 eV": 7.54, "1000 eV": 4.51}, "its_peak": {"eV": 68, "Å²": 18.0}, "BEB_rate_coefficient_for_Maxwellian_electrons_m³_per_s": {"kT = 2 eV": 3e-16, "kT = 3 eV": 3e-15, "kT = 5 eV": 2.3e-14, "kT = 10 eV": 1.3e-13}, "agreement": "Its first level, at 11.47 eV, is 2% above ωB97M-V's vertical ionisation energy without its spin–orbit shift. Its peak is 10% above that on Hartree–Fock's levels, and its rate at kT = 3 eV is 23% above theirs."}, "in_ωB97M-V": {"dipole_moment_D": 4.12, "mean_polarisability_Å³": 13.3}, "atoms_in_ωB97X-D3(BJ)_Å": "Al 0.000 0.000 0.000; Cl -1.569 -0.118 -1.385; Cl -0.514 0.131 2.026; Cl 1.736 1.007 -0.598; C 0.280 -2.499 0.314; C 1.124 -2.169 -0.672; H -0.775 -2.675 0.120; H 0.622 -2.625 1.335; H 0.783 -2.068 -1.698; H 2.181 -2.017 -0.485", "run_times": ["ωB97X-D3(BJ) relaxations of a neutral species, with its vibrations, and its single points in four functionals and with spin–orbit coupling, and its ions at that structure, its Hartree–Fock orbitals and its dipole in small fields, in PySCF (10 atoms): 566 s on 8 vCPUs (AMD EPYC).", "ωB97X-D3(BJ) single points of a neutral and its cation, with the neutral's Hartree–Fock orbitals and G0W0 levels, in PySCF (10 atoms): 135 s on 4 vCPUs (Intel Xeon)."]}